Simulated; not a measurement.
{"material": "amorphous ZrO₂ on GaN", "family": "amorphous insulators on GaN and silicon carbide", "design": {"channel": "GaN", "host": "Zr", "guest": null, "share": 0.3, "nitrogen": 0}, "what": "one periodic stack of amorphous ZrO₂ and GaN(0001), with two interfaces", "formula": "Ga120Zr35H18N120O79", "method": "Quenched from the melt with the learned potential PET-MAD, and partly relaxed in r²SCAN with the channel's inner planes held. The barriers use this stack's line-up, HSE06 edges for the channel, and dielectric-dependent PBE0 edges for the vibrating glass. The channel is two mirrored halves, whose backs are capped with hydrogen and face each other across a gap.", "check_against_measurements": {"summary": "Barriers for holes were compared with 18 photoemission values from three groups, mostly of simple oxides on GaN. A change of insulator within one group's values was 0.63 eV off, against 1.03 eV for predicting no change, but among the metal oxides alone it was hardly better than predicting no change. Barriers for electrons failed the same check (1.6 eV off, no better than no change), and oxynitrides, the interface's own dipole and the other properties are unchecked.", "properties": {"barrier for holes": {"bar": "missed, with an error in a change of 0.63 eV, where 0.5 was allowed and predicting no change gives 1.03", "least_change_taken_as_resolved": "0.65 eV"}}, "failed": {"barrier for electrons": "an error in a change of 1.63 eV, against a bar of 0.50 and 1.60 for predicting no change"}}, "known_limit": "Against 12 measured cases on GaN and SiC, ten of this method's conduction edges were within about 0.8 eV, as often high as low. MgO's was about 3 eV too low, and that of an oxide of Al and Ti 1.5 eV too high. So a change in the barrier for electrons between insulators was no better than predicting none.", "caveats": ["By our own rule, a cell is partly crystallised if its cations' strongest Bragg peak is over half a perfect crystal's. Glassy ones have 0.15 to 0.4 of it, and some lie between.", "The hybrid's gaps of these glasses can miss those of real films by about 2 eV either way. Silica's is 9.9 eV against a measured 8.9 (Afanas'ev and Stesmans, 2000), and MgO's barriers on GaN are 2.3 eV for holes and 0.1 for electrons, against a measured 1.2 and 2.8 (Supardan and colleagues, 2019)."], "against_photoemission": "In this design's mean, the insulator's conduction edge over the channel's valence edge is 0.40 eV below one group's measured value, and the barrier for holes is 0.75 eV above one group's measured value.", "quench_ps": 13.8, "partly_crystallised": false, "strongest_bragg_peak_of_the_cations": 0.322, "barriers_ev": {"electrons": 1.355, "holes": 0.939}, "r2scan_gap_at_one_k_point_ev": 2.36, "largest_force_left_ev_angstrom": 0.078, "structure_from_learned_potential": {"lattice_angstrom": [[9.567, 5.524, 0.0], [-9.567, 5.524, 0.0], [0.0, 0.0, 44.774]], "sites_fractional": [["Ga", 0.9983, 0.4973, 0.6264], ["Ga", 0.1716, 0.8356, 0.6301], ["Ga", 0.9974, 0.9973, 0.6253], ["Ga", 0.1708, 0.3348, 0.6238], ["Ga", 0.3357, 0.6641, 0.6279], ["Ga", 0.3336, 0.1673, 0.6264], ["Ga", 0.5007, 0.4982, 0.6268], ["Ga", 0.6669, 0.829, 0.6262], ["Ga", 0.4992, 0.9978, 0.6275], ["Ga", 0.6634, 0.3319, 0.6256], ["Ga", 0.8371, 0.6686, 0.628], ["Ga", 0.8332, 0.1698, 0.6254], ["N", 0.1679, 0.6663, 0.6142], ["N", 0.3352, 0.0011, 0.6132], ["N", 0.1657, 0.1637, 0.6118], ["N", 0.3382, 0.5022, 0.6114], ["N", 0.5001, 0.8313, 0.6128], ["N", 0.4987, 0.3327, 0.6118], ["N", 0.6689, 0.6645, 0.6127], ["N", 0.831, 0.9997, 0.6124], ["N", 0.6635, 0.1653, 0.612], ["N", 0.8325, 0.4997, 0.613], ["N", 0.0052, 0.8334, 0.613], ["N", 0.0009, 0.3327, 0.6115], ["Ga", 0.1673, 0.6672, 0.5697], ["Ga", 0.3334, 0.9998, 0.5693], ["Ga", 0.1667, 0.166, 0.5683], ["Ga", 0.3347, 0.5012, 0.5683], ["Ga", 0.4998, 0.8329, 0.569], ["Ga", 0.4996, 0.3334, 0.5684], ["Ga", 0.6672, 0.6662, 0.5689], ["Ga", 0.8329, 0.9999, 0.5686], ["Ga", 0.6655, 0.1661, 0.5685], ["Ga", 0.8333, 0.5004, 0.569], ["Ga", 0.0013, 0.8329, 0.5692], ["Ga", 0.9999, 0.3334, 0.5681], ["N", 0.0, 0.5, 0.5543], ["N", 0.1667, 0.8333, 0.5543], ["N", 0.0, 0.0, 0.5543], ["N", 0.1667, 0.3333, 0.5543], ["N", 0.3333, 0.6667, 0.5543], ["N", 0.3333, 0.1667, 0.5543], ["N", 0.5, 0.5, 0.5543], ["N", 0.6667, 0.8333, 0.5543], ["N", 0.5, 0.0, 0.5543], ["N", 0.6667, 0.3333, 0.5543], ["N", 0.8333, 0.6667, 0.5543], ["N", 0.8333, 0.1667, 0.5543], ["Ga", 0.0, 0.5, 0.5106], ["Ga", 0.1667, 0.8333, 0.5106], ["Ga", 0.0, 0.0, 0.5106], ["Ga", 0.1667, 0.3333, 0.5106], ["Ga", 0.3333, 0.6667, 0.5106], ["Ga", 0.3333, 0.1667, 0.5106], ["Ga", 0.5, 0.5, 0.5106], ["Ga", 0.6667, 0.8333, 0.5106], ["Ga", 0.5, 0.0, 0.5106], ["Ga", 0.6667, 0.3333, 0.5106], ["Ga", 0.8333, 0.6667, 0.5106], ["Ga", 0.8333, 0.1667, 0.5106], ["N", 0.1667, 0.6667, 0.4963], ["N", 0.3333, 1.0, 0.4963], ["N", 0.1667, 0.1667, 0.4963], ["N", 0.3333, 0.5, 0.4963], ["N", 0.5, 0.8333, 0.4963], ["N", 0.5, 0.3333, 0.4963], ["N", 0.6667, 0.6667, 0.4963], ["N", 0.8333, 1.0, 0.4963], ["N", 0.6667, 0.1667, 0.4963], ["N", 0.8333, 0.5, 0.4963], ["N", 0.0, 0.8333, 0.4963], ["N", 1.0, 0.3333, 0.4963], ["Ga", 0.1667, 0.6667, 0.4526], ["Ga", 0.3333, 1.0, 0.4526], ["Ga", 0.1667, 0.1667, 0.4526], ["Ga", 0.3333, 0.5, 0.4526], ["Ga", 0.5, 0.8333, 0.4526], ["Ga", 0.5, 0.3333, 0.4526], ["Ga", 0.6667, 0.6667, 0.4526], ["Ga", 0.8333, 1.0, 0.4526], ["Ga", 0.6667, 0.1667, 0.4526], ["Ga", 0.8333, 0.5, 0.4526], ["Ga", 0.0, 0.8333, 0.4526], ["Ga", 1.0, 0.3333, 0.4526], ["N", 0.0, 0.5, 0.4383], ["N", 0.1667, 0.8333, 0.4383], ["N", 0.0, 0.0, 0.4383], ["N", 0.1667, 0.3333, 0.4383], ["N", 0.3333, 0.6667, 0.4383], ["N", 0.3333, 0.1667, 0.4383], ["N", 0.5, 0.5, 0.4383], ["N", 0.6667, 0.8333, 0.4383], ["N", 0.5, 0.0, 0.4383], ["N", 0.6667, 0.3333, 0.4383], ["N", 0.8333, 0.6667, 0.4383], ["N", 0.8333, 0.1667, 0.4383], ["Ga", 0.0, 0.5, 0.3946], ["Ga", 0.1667, 0.8333, 0.3946], ["Ga", 0.0, 0.0, 0.3946], ["Ga", 0.1667, 0.3333, 0.3946], ["Ga", 0.3333, 0.6667, 0.3946], ["Ga", 0.3333, 0.1667, 0.3946], ["Ga", 0.5, 0.5, 0.3946], ["Ga", 0.6667, 0.8333, 0.3946], ["Ga", 0.5, 0.0, 0.3946], ["Ga", 0.6667, 0.3333, 0.3946], ["Ga", 0.8333, 0.6667, 0.3946], ["Ga", 0.8333, 0.1667, 0.3946], ["N", 0.1667, 0.6667, 0.3803], ["N", 0.3333, 1.0, 0.3803], ["N", 0.1667, 0.1667, 0.3803], ["N", 0.3333, 0.5, 0.3803], ["N", 0.5, 0.8333, 0.3803], ["N", 0.5, 0.3333, 0.3803], ["N", 0.6667, 0.6667, 0.3803], ["N", 0.8333, 1.0, 0.3803], ["N", 0.6667, 0.1667, 0.3803], ["N", 0.8333, 0.5, 0.3803], ["N", 0.0, 0.8333, 0.3803], ["N", 1.0, 0.3333, 0.3803], ["H", 0.3333, 1.0, 0.3575], ["H", 0.1667, 0.1667, 0.3575], ["H", 0.3333, 0.5, 0.3575], ["H", 0.5, 0.8333, 0.3575], ["H", 0.6667, 0.6667, 0.3575], ["H", 0.6667, 0.1667, 0.3575], ["H", 0.8333, 0.5, 0.3575], ["H", 0.0, 0.8333, 0.3575], ["H", 1.0, 0.3333, 0.3575], ["Ga", 0.9983, 0.501, 0.0006], ["Ga", 0.1696, 0.8347, 0.9994], ["Ga", 0.001, 0.0023, 0.9992], ["Ga", 0.167, 0.3354, 0.0021], ["Ga", 0.3372, 0.6649, 0.9994], ["Ga", 0.3315, 0.1645, 0.0016], ["Ga", 0.5025, 0.4965, 0.9994], ["Ga", 0.6656, 0.8344, 0.9997], ["Ga", 0.5019, 0.0014, 0.9988], ["Ga", 0.6673, 0.3319, 0.9999], ["Ga", 0.8326, 0.6695, 0.0005], ["Ga", 0.837, 0.1664, 0.002], ["N", 0.1707, 0.6674, 0.0135], ["N", 0.3358, 0.9979, 0.0146], ["N", 0.1645, 0.1669, 0.0149], ["N", 0.3375, 0.4995, 0.0145], ["N", 0.5, 0.8349, 0.0138], ["N", 0.5009, 0.3313, 0.0144], ["N", 0.6642, 0.6665, 0.0138], ["N", 0.8333, 0.9979, 0.0148], ["N", 0.6681, 0.1661, 0.014], ["N", 0.8293, 0.5009, 0.0146], ["N", 0.0026, 0.8359, 0.0138], ["N", 0.0003, 0.336, 0.0152], ["Ga", 0.1678, 0.6672, 0.0575], ["Ga", 0.3339, 0.9991, 0.0579], ["Ga", 0.166, 0.1662, 0.0582], ["Ga", 0.3345, 0.5004, 0.058], ["Ga", 0.5, 0.8338, 0.0575], ["Ga", 0.5005, 0.3334, 0.0579], ["Ga", 0.6661, 0.6666, 0.0577], ["Ga", 0.8334, 0.9993, 0.0581], ["Ga", 0.6663, 0.1664, 0.0579], ["Ga", 0.8325, 0.5, 0.058], ["Ga", 0.0008, 0.8341, 0.0576], ["Ga", 0.0001, 0.3341, 0.0585], ["N", 0.0, 0.5, 0.0723], ["N", 0.1667, 0.8333, 0.0723], ["N", 0.0, 0.0, 0.0723], ["N", 0.1667, 0.3333, 0.0723], ["N", 0.3333, 0.6667, 0.0723], ["N", 0.3333, 0.1667, 0.0723], ["N", 0.5, 0.5, 0.0723], ["N", 0.6667, 0.8333, 0.0723], ["N", 0.5, 0.0, 0.0723], ["N", 0.6667, 0.3333, 0.0723], ["N", 0.8333, 0.6667, 0.0723], ["N", 0.8333, 0.1667, 0.0723], ["Ga", 0.0, 0.5, 0.116], ["Ga", 0.1667, 0.8333, 0.116], ["Ga", 0.0, 0.0, 0.116], ["Ga", 0.1667, 0.3333, 0.116], ["Ga", 0.3333, 0.6667, 0.116], ["Ga", 0.3333, 0.1667, 0.116], ["Ga", 0.5, 0.5, 0.116], ["Ga", 0.6667, 0.8333, 0.116], ["Ga", 0.5, 0.0, 0.116], ["Ga", 0.6667, 0.3333, 0.116], ["Ga", 0.8333, 0.6667, 0.116], ["Ga", 0.8333, 0.1667, 0.116], ["N", 0.1667, 0.6667, 0.1303], ["N", 0.3333, 1.0, 0.1303], ["N", 0.1667, 0.1667, 0.1303], ["N", 0.3333, 0.5, 0.1303], ["N", 0.5, 0.8333, 0.1303], ["N", 0.5, 0.3333, 0.1303], ["N", 0.6667, 0.6667, 0.1303], ["N", 0.8333, 1.0, 0.1303], ["N", 0.6667, 0.1667, 0.1303], ["N", 0.8333, 0.5, 0.1303], ["N", 0.0, 0.8333, 0.1303], ["N", 1.0, 0.3333, 0.1303], ["Ga", 0.1667, 0.6667, 0.174], ["Ga", 0.3333, 1.0, 0.174], ["Ga", 0.1667, 0.1667, 0.174], ["Ga", 0.3333, 0.5, 0.174], ["Ga", 0.5, 0.8333, 0.174], ["Ga", 0.5, 0.3333, 0.174], ["Ga", 0.6667, 0.6667, 0.174], ["Ga", 0.8333, 1.0, 0.174], ["Ga", 0.6667, 0.1667, 0.174], ["Ga", 0.8333, 0.5, 0.174], ["Ga", 0.0, 0.8333, 0.174], ["Ga", 1.0, 0.3333, 0.174], ["N", 0.0, 0.5, 0.1883], ["N", 0.1667, 0.8333, 0.1883], ["N", 0.0, 0.0, 0.1883], ["N", 0.1667, 0.3333, 0.1883], ["N", 0.3333, 0.6667, 0.1883], ["N", 0.3333, 0.1667, 0.1883], ["N", 0.5, 0.5, 0.1883], ["N", 0.6667, 0.8333, 0.1883], ["N", 0.5, 0.0, 0.1883], ["N", 0.6667, 0.3333, 0.1883], ["N", 0.8333, 0.6667, 0.1883], ["N", 0.8333, 0.1667, 0.1883], ["Ga", 0.0, 0.5, 0.232], ["Ga", 0.1667, 0.8333, 0.232], ["Ga", 0.0, 0.0, 0.232], ["Ga", 0.1667, 0.3333, 0.232], ["Ga", 0.3333, 0.6667, 0.232], ["Ga", 0.3333, 0.1667, 0.232], ["Ga", 0.5, 0.5, 0.232], ["Ga", 0.6667, 0.8333, 0.232], ["Ga", 0.5, 0.0, 0.232], ["Ga", 0.6667, 0.3333, 0.232], ["Ga", 0.8333, 0.6667, 0.232], ["Ga", 0.8333, 0.1667, 0.232], ["N", 0.1667, 0.6667, 0.2463], ["N", 0.3333, 1.0, 0.2463], ["N", 0.1667, 0.1667, 0.2463], ["N", 0.3333, 0.5, 0.2463], ["N", 0.5, 0.8333, 0.2463], ["N", 0.5, 0.3333, 0.2463], ["N", 0.6667, 0.6667, 0.2463], ["N", 0.8333, 1.0, 0.2463], ["N", 0.6667, 0.1667, 0.2463], ["N", 0.8333, 0.5, 0.2463], ["N", 0.0, 0.8333, 0.2463], ["N", 1.0, 0.3333, 0.2463], ["H", 0.3333, 1.0, 0.2691], ["H", 0.1667, 0.1667, 0.2691], ["H", 0.3333, 0.5, 0.2691], ["H", 0.5, 0.8333, 0.2691], ["H", 0.6667, 0.6667, 0.2691], ["H", 0.6667, 0.1667, 0.2691], ["H", 0.8333, 0.5, 0.2691], ["H", 0.0, 0.8333, 0.2691], ["H", 1.0, 0.3333, 0.2691], ["O", 0.0887, 0.6215, 0.9045], ["O", 0.1657, 0.8381, 0.9572], ["Zr", 0.2469, 0.7196, 0.8733], ["Zr", 0.145, 0.4676, 0.6936], ["O", 0.4144, 0.1436, 0.7778], ["O", 0.1128, 0.265, 0.7635], ["Zr", 0.7044, 0.5647, 0.7496], ["O", 0.8685, 0.0384, 0.7782], ["Zr", 0.2131, 0.4783, 0.8235], ["Zr", 0.6781, 0.9921, 0.6897], ["Zr", 0.8274, 0.8504, 0.9309], ["O", 0.9087, 0.6766, 0.731], ["Zr", 0.591, 0.1439, 0.7602], ["O", 0.5882, 0.9721, 0.7703], ["O", 0.4784, 0.4522, 0.8994], ["O", 0.6705, 0.373, 0.7256], ["O", 0.836, 0.7003, 0.9592], ["O", 0.3676, 0.6711, 0.8459], ["O", 0.3723, 0.6546, 0.9588], ["O", 0.1982, 0.0363, 0.8999], ["O", 0.0233, 0.3028, 0.8173], ["Zr", 0.0592, 0.1278, 0.8071], ["O", 0.9552, 0.8072, 0.9058], ["O", 0.0815, 0.9826, 0.7178], ["Zr", 0.1499, 0.1607, 0.6905], ["Zr", 0.061, 0.6366, 0.7463], ["Zr", 0.7009, 0.881, 0.7584], ["O", 0.3613, 0.865, 0.9079], ["O", 0.2798, 0.2803, 0.8], ["O", 0.6359, 0.2526, 0.8071], ["O", 0.4325, 0.06, 0.7242], ["O", 0.9889, 0.0008, 0.6669], ["O", 0.3103, 0.1332, 0.9623], ["Zr", 0.3324, 0.4076, 0.7593], ["Zr", 0.5045, 0.8193, 0.9274], ["Zr", 0.8926, 0.8295, 0.6997], ["O", 0.6517, 0.7735, 0.9005], ["O", 0.6694, 0.8209, 0.6685], ["O", 0.9253, 0.2884, 0.9097], ["Zr", 0.4946, 0.3294, 0.6969], ["O", 0.9067, 0.0231, 0.9018], ["Zr", 0.3372, 0.8654, 0.7022], ["O", 0.98, 0.0146, 0.9577], ["O", 0.8518, 0.1729, 0.9605], ["O", 0.8108, 0.5388, 0.7882], ["O", 0.6923, 0.2751, 0.8957], ["O", 0.8031, 0.1741, 0.6664], ["O", 0.8591, 0.696, 0.6684], ["Zr", 0.0539, 0.9096, 0.865], ["O", 0.0454, 0.2534, 0.7077], ["O", 0.5035, 0.9738, 0.669], ["O", 0.4505, 0.2103, 0.9117], ["Zr", 0.7507, 0.6529, 0.82], ["O", 0.2123, 0.8576, 0.6703], ["O", 0.5859, 0.4897, 0.839], ["O", 0.1931, 0.848, 0.8566], ["O", 0.189, 0.3422, 0.6643], ["O", 0.3419, 0.6414, 0.6693], ["Zr", 0.7062, 0.1685, 0.9326], ["O", 0.0931, 0.5277, 0.8537], ["Zr", 0.6318, 0.1967, 0.8516], ["O", 0.8141, 0.2639, 0.771], ["O", 0.9783, 0.5256, 0.9616], ["O", 0.0692, 0.5512, 0.7859], ["O", 0.8208, 0.3763, 0.8468], ["Zr", 0.465, 0.3003, 0.8104], ["Zr", 0.311, 0.2331, 0.8796], ["O", 0.9123, 0.7255, 0.8448], ["O", 0.9804, 0.4624, 0.6674], ["O", 0.6478, 0.3287, 0.6677], ["O", 0.2033, 0.298, 0.9083], ["Zr", 0.8868, 0.404, 0.8032], ["Zr", 0.4969, 0.639, 0.6979], ["O", 0.3156, 0.4108, 0.852], ["O", 0.2112, 0.8426, 0.7461], ["O", 0.9142, 0.9802, 0.8403], ["O", 0.7207, 0.1579, 0.7203], ["Zr", 0.4901, 0.5956, 0.8655], ["O", 0.3791, 0.6278, 0.9027], ["O", 0.1688, 0.1164, 0.8477], ["O", 0.655, 0.7541, 0.8427], ["O", 0.52, 0.8288, 0.7167], ["O", 0.6532, 0.0048, 0.9069], ["O", 0.1903, 0.6584, 0.7127], ["O", 0.6652, 0.8426, 0.9582], ["O", 0.3073, 0.2316, 0.7252], ["Zr", 0.3431, 0.4742, 0.934], ["O", 0.7015, 0.7285, 0.723], ["O", 0.8233, 0.9916, 0.7216], ["O", 0.7209, 0.7291, 0.7798], ["O", 0.9702, 0.427, 0.7253], ["O", 0.3281, 0.5442, 0.7862], ["Zr", 0.2376, 0.0346, 0.7513], ["O", 0.8136, 0.5229, 0.9098], ["Zr", 0.7506, 0.9415, 0.8661], ["Zr", 0.9901, 0.6732, 0.936], ["Zr", 0.3171, 0.0147, 0.9314], ["O", 0.3327, 0.1906, 0.668], ["O", 0.51, 0.4933, 0.6688], ["Zr", 0.6095, 0.3994, 0.9234], ["O", 0.3093, 0.5083, 0.7211], ["O", 0.5036, 0.472, 0.9571], ["O", 0.6616, 0.0388, 0.8469], ["O", 0.5319, 0.4455, 0.7778], ["O", 0.661, 0.311, 0.9579], ["O", 0.4517, 0.2048, 0.8517], ["O", 0.1077, 0.0027, 0.7844], ["Zr", 0.8039, 0.3364, 0.6947], ["Zr", 0.9281, 0.1981, 0.7458], ["O", 0.5127, 0.0064, 0.956], ["Zr", 0.9247, 0.4425, 0.8861], ["Zr", 0.019, 0.1909, 0.9311], ["O", 0.5154, 0.4878, 0.7249], ["O", 0.1683, 0.3476, 0.9607]]}, "structure_after_r2scan": {"lattice_angstrom": [[9.567, 5.524, 0.0], [-9.567, 5.524, 0.0], [0.0, 0.0, 44.774]], "sites_fractional": [["Ga", 0.9966, 0.4994, 0.6258], ["Ga", 0.1702, 0.8383, 0.6292], ["Ga", 0.9955, 0.0001, 0.6255], ["Ga", 0.1684, 0.3374, 0.6239], ["Ga", 0.3336, 0.6653, 0.6273], ["Ga", 0.3305, 0.1694, 0.6272], ["Ga", 0.4991, 0.5008, 0.6267], ["Ga", 0.6659, 0.832, 0.6263], ["Ga", 0.4978, 0.0006, 0.6267], ["Ga", 0.6609, 0.334, 0.6266], ["Ga", 0.8353, 0.6718, 0.6283], ["Ga", 0.8317, 0.1724, 0.6254], ["N", 0.1664, 0.6685, 0.6138], ["N", 0.334, 0.0045, 0.6129], ["N", 0.1639, 0.1664, 0.6119], ["N", 0.3358, 0.503, 0.6111], ["N", 0.4988, 0.8334, 0.6127], ["N", 0.4967, 0.3339, 0.6122], ["N", 0.6679, 0.6677, 0.6125], ["N", 0.8293, 0.0023, 0.6122], ["N", 0.6625, 0.1688, 0.612], ["N", 0.8298, 0.5018, 0.6133], ["N", 0.0034, 0.8362, 0.613], ["N", 0.999, 0.3347, 0.6112], ["Ga", 0.1671, 0.6675, 0.5695], ["Ga", 0.3333, 0.0006, 0.5692], ["Ga", 0.1666, 0.1663, 0.5685], ["Ga", 0.3344, 0.5011, 0.5682], ["Ga", 0.4998, 0.8331, 0.569], ["Ga", 0.4994, 0.3333, 0.5688], ["Ga", 0.6671, 0.6667, 0.569], ["Ga", 0.8326, 0.0002, 0.5686], ["Ga", 0.6656, 0.1669, 0.5686], ["Ga", 0.8325, 0.5005, 0.5692], ["Ga", 0.0009, 0.8333, 0.5693], ["Ga", 0.9998, 0.3334, 0.5681], ["N", 0.0, 0.5, 0.5543], ["N", 0.1667, 0.8333, 0.5543], ["N", 0.0, 0.0, 0.5543], ["N", 0.1667, 0.3333, 0.5543], ["N", 0.3333, 0.6667, 0.5543], ["N", 0.3333, 0.1667, 0.5543], ["N", 0.5, 0.5, 0.5543], ["N", 0.6667, 0.8333, 0.5543], ["N", 0.5, 0.0, 0.5543], ["N", 0.6667, 0.3333, 0.5543], ["N", 0.8333, 0.6667, 0.5543], ["N", 0.8333, 0.1667, 0.5543], ["Ga", 0.0, 0.5, 0.5106], ["Ga", 0.1667, 0.8333, 0.5106], ["Ga", 0.0, 0.0, 0.5106], ["Ga", 0.1667, 0.3333, 0.5106], ["Ga", 0.3333, 0.6667, 0.5106], ["Ga", 0.3333, 0.1667, 0.5106], ["Ga", 0.5, 0.5, 0.5106], ["Ga", 0.6667, 0.8333, 0.5106], ["Ga", 0.5, 0.0, 0.5106], ["Ga", 0.6667, 0.3333, 0.5106], ["Ga", 0.8333, 0.6667, 0.5106], ["Ga", 0.8333, 0.1667, 0.5106], ["N", 0.1667, 0.6667, 0.4963], ["N", 0.3333, 1.0, 0.4963], ["N", 0.1667, 0.1667, 0.4963], ["N", 0.3333, 0.5, 0.4963], ["N", 0.5, 0.8333, 0.4963], ["N", 0.5, 0.3333, 0.4963], ["N", 0.6667, 0.6667, 0.4963], ["N", 0.8333, 1.0, 0.4963], ["N", 0.6667, 0.1667, 0.4963], ["N", 0.8333, 0.5, 0.4963], ["N", 0.0, 0.8333, 0.4963], ["N", 1.0, 0.3333, 0.4963], ["Ga", 0.1667, 0.6667, 0.4526], ["Ga", 0.3333, 1.0, 0.4526], ["Ga", 0.1667, 0.1667, 0.4526], ["Ga", 0.3333, 0.5, 0.4526], ["Ga", 0.5, 0.8333, 0.4526], ["Ga", 0.5, 0.3333, 0.4526], ["Ga", 0.6667, 0.6667, 0.4526], ["Ga", 0.8333, 1.0, 0.4526], ["Ga", 0.6667, 0.1667, 0.4526], ["Ga", 0.8333, 0.5, 0.4526], ["Ga", 0.0, 0.8333, 0.4526], ["Ga", 1.0, 0.3333, 0.4526], ["N", 0.0, 0.5, 0.4383], ["N", 0.1667, 0.8333, 0.4383], ["N", 0.0, 0.0, 0.4383], ["N", 0.1667, 0.3333, 0.4383], ["N", 0.3333, 0.6667, 0.4383], ["N", 0.3333, 0.1667, 0.4383], ["N", 0.5, 0.5, 0.4383], ["N", 0.6667, 0.8333, 0.4383], ["N", 0.5, 0.0, 0.4383], ["N", 0.6667, 0.3333, 0.4383], ["N", 0.8333, 0.6667, 0.4383], ["N", 0.8333, 0.1667, 0.4383], ["Ga", 0.0, 0.5, 0.3946], ["Ga", 0.1667, 0.8333, 0.3946], ["Ga", 0.0, 0.0, 0.3946], ["Ga", 0.1667, 0.3333, 0.3946], ["Ga", 0.3333, 0.6667, 0.3946], ["Ga", 0.3333, 0.1667, 0.3946], ["Ga", 0.5, 0.5, 0.3946], ["Ga", 0.6667, 0.8333, 0.3946], ["Ga", 0.5, 0.0, 0.3946], ["Ga", 0.6667, 0.3333, 0.3946], ["Ga", 0.8333, 0.6667, 0.3946], ["Ga", 0.8333, 0.1667, 0.3946], ["N", 0.1667, 0.6667, 0.3803], ["N", 0.3333, 1.0, 0.3803], ["N", 0.1667, 0.1667, 0.3803], ["N", 0.3333, 0.5, 0.3803], ["N", 0.5, 0.8333, 0.3803], ["N", 0.5, 0.3333, 0.3803], ["N", 0.6667, 0.6667, 0.3803], ["N", 0.8333, 1.0, 0.3803], ["N", 0.6667, 0.1667, 0.3803], ["N", 0.8333, 0.5, 0.3803], ["N", 0.0, 0.8333, 0.3803], ["N", 1.0, 0.3333, 0.3803], ["H", 0.3333, 1.0, 0.3575], ["H", 0.1667, 0.1667, 0.3575], ["H", 0.3333, 0.5, 0.3575], ["H", 0.5, 0.8333, 0.3575], ["H", 0.6667, 0.6667, 0.3575], ["H", 0.6667, 0.1667, 0.3575], ["H", 0.8333, 0.5, 0.3575], ["H", 0.0, 0.8333, 0.3575], ["H", 1.0, 0.3333, 0.3575], ["Ga", 0.9989, 0.4997, 0.0005], ["Ga", 0.1698, 0.8327, 0.9994], ["Ga", 0.0014, 0.0008, 0.9991], ["Ga", 0.1674, 0.3339, 0.002], ["Ga", 0.338, 0.6629, 0.9995], ["Ga", 0.3318, 0.1623, 0.0011], ["Ga", 0.5031, 0.4943, 0.9997], ["Ga", 0.6669, 0.8328, 0.9997], ["Ga", 0.5027, 0.9994, 0.9988], ["Ga", 0.6676, 0.3295, 0.9997], ["Ga", 0.8331, 0.6682, 0.0004], ["Ga", 0.8371, 0.1648, 0.0016], ["N", 0.1713, 0.6658, 0.0136], ["N", 0.3364, 0.996, 0.0145], ["N", 0.1654, 0.1654, 0.0146], ["N", 0.338, 0.4975, 0.0146], ["N", 0.5011, 0.8333, 0.0138], ["N", 0.5014, 0.3286, 0.0144], ["N", 0.6651, 0.6649, 0.0139], ["N", 0.8343, 0.997, 0.0147], ["N", 0.6688, 0.1643, 0.014], ["N", 0.8298, 0.4995, 0.0144], ["N", 0.0032, 0.8347, 0.0137], ["N", 0.0006, 0.3344, 0.015], ["Ga", 0.1678, 0.667, 0.0574], ["Ga", 0.334, 0.9989, 0.0578], ["Ga", 0.1661, 0.1661, 0.0581], ["Ga", 0.3344, 0.5001, 0.058], ["Ga", 0.5001, 0.8337, 0.0575], ["Ga", 0.5004, 0.3329, 0.0579], ["Ga", 0.6662, 0.6664, 0.0577], ["Ga", 0.8335, 0.9993, 0.058], ["Ga", 0.6664, 0.1661, 0.0578], ["Ga", 0.8324, 0.4999, 0.0579], ["Ga", 0.0008, 0.834, 0.0576], ["Ga", 0.0, 0.3338, 0.0584], ["N", 0.0, 0.5, 0.0723], ["N", 0.1667, 0.8333, 0.0723], ["N", 0.0, 0.0, 0.0723], ["N", 0.1667, 0.3333, 0.0723], ["N", 0.3333, 0.6667, 0.0723], ["N", 0.3333, 0.1667, 0.0723], ["N", 0.5, 0.5, 0.0723], ["N", 0.6667, 0.8333, 0.0723], ["N", 0.5, 0.0, 0.0723], ["N", 0.6667, 0.3333, 0.0723], ["N", 0.8333, 0.6667, 0.0723], ["N", 0.8333, 0.1667, 0.0723], ["Ga", 0.0, 0.5, 0.116], ["Ga", 0.1667, 0.8333, 0.116], ["Ga", 0.0, 0.0, 0.116], ["Ga", 0.1667, 0.3333, 0.116], ["Ga", 0.3333, 0.6667, 0.116], ["Ga", 0.3333, 0.1667, 0.116], ["Ga", 0.5, 0.5, 0.116], ["Ga", 0.6667, 0.8333, 0.116], ["Ga", 0.5, 0.0, 0.116], ["Ga", 0.6667, 0.3333, 0.116], ["Ga", 0.8333, 0.6667, 0.116], ["Ga", 0.8333, 0.1667, 0.116], ["N", 0.1667, 0.6667, 0.1303], ["N", 0.3333, 1.0, 0.1303], ["N", 0.1667, 0.1667, 0.1303], ["N", 0.3333, 0.5, 0.1303], ["N", 0.5, 0.8333, 0.1303], ["N", 0.5, 0.3333, 0.1303], ["N", 0.6667, 0.6667, 0.1303], ["N", 0.8333, 1.0, 0.1303], ["N", 0.6667, 0.1667, 0.1303], ["N", 0.8333, 0.5, 0.1303], ["N", 0.0, 0.8333, 0.1303], ["N", 1.0, 0.3333, 0.1303], ["Ga", 0.1667, 0.6667, 0.174], ["Ga", 0.3333, 1.0, 0.174], ["Ga", 0.1667, 0.1667, 0.174], ["Ga", 0.3333, 0.5, 0.174], ["Ga", 0.5, 0.8333, 0.174], ["Ga", 0.5, 0.3333, 0.174], ["Ga", 0.6667, 0.6667, 0.174], ["Ga", 0.8333, 1.0, 0.174], ["Ga", 0.6667, 0.1667, 0.174], ["Ga", 0.8333, 0.5, 0.174], ["Ga", 0.0, 0.8333, 0.174], ["Ga", 1.0, 0.3333, 0.174], ["N", 0.0, 0.5, 0.1883], ["N", 0.1667, 0.8333, 0.1883], ["N", 0.0, 0.0, 0.1883], ["N", 0.1667, 0.3333, 0.1883], ["N", 0.3333, 0.6667, 0.1883], ["N", 0.3333, 0.1667, 0.1883], ["N", 0.5, 0.5, 0.1883], ["N", 0.6667, 0.8333, 0.1883], ["N", 0.5, 0.0, 0.1883], ["N", 0.6667, 0.3333, 0.1883], ["N", 0.8333, 0.6667, 0.1883], ["N", 0.8333, 0.1667, 0.1883], ["Ga", 0.0, 0.5, 0.232], ["Ga", 0.1667, 0.8333, 0.232], ["Ga", 0.0, 0.0, 0.232], ["Ga", 0.1667, 0.3333, 0.232], ["Ga", 0.3333, 0.6667, 0.232], ["Ga", 0.3333, 0.1667, 0.232], ["Ga", 0.5, 0.5, 0.232], ["Ga", 0.6667, 0.8333, 0.232], ["Ga", 0.5, 0.0, 0.232], ["Ga", 0.6667, 0.3333, 0.232], ["Ga", 0.8333, 0.6667, 0.232], ["Ga", 0.8333, 0.1667, 0.232], ["N", 0.1667, 0.6667, 0.2463], ["N", 0.3333, 1.0, 0.2463], ["N", 0.1667, 0.1667, 0.2463], ["N", 0.3333, 0.5, 0.2463], ["N", 0.5, 0.8333, 0.2463], ["N", 0.5, 0.3333, 0.2463], ["N", 0.6667, 0.6667, 0.2463], ["N", 0.8333, 1.0, 0.2463], ["N", 0.6667, 0.1667, 0.2463], ["N", 0.8333, 0.5, 0.2463], ["N", 0.0, 0.8333, 0.2463], ["N", 1.0, 0.3333, 0.2463], ["H", 0.3333, 1.0, 0.2691], ["H", 0.1667, 0.1667, 0.2691], ["H", 0.3333, 0.5, 0.2691], ["H", 0.5, 0.8333, 0.2691], ["H", 0.6667, 0.6667, 0.2691], ["H", 0.6667, 0.1667, 0.2691], ["H", 0.8333, 0.5, 0.2691], ["H", 0.0, 0.8333, 0.2691], ["H", 1.0, 0.3333, 0.2691], ["O", 0.0874, 0.6169, 0.9037], ["O", 0.166, 0.8319, 0.9573], ["Zr", 0.251, 0.7045, 0.8735], ["Zr", 0.1428, 0.4815, 0.694], ["O", 0.4125, 0.166, 0.7765], ["O", 0.0976, 0.2489, 0.7647], ["Zr", 0.6857, 0.5761, 0.7494], ["O", 0.8514, 0.0361, 0.779], ["Zr", 0.2114, 0.4448, 0.8266], ["Zr", 0.675, 0.0015, 0.6896], ["Zr", 0.8303, 0.8463, 0.9308], ["O", 0.8955, 0.6912, 0.7309], ["Zr", 0.5945, 0.1778, 0.7595], ["O", 0.584, 0.9999, 0.7686], ["O", 0.4854, 0.4502, 0.9008], ["O", 0.668, 0.3757, 0.7289], ["O", 0.8386, 0.697, 0.959], ["O", 0.3656, 0.6461, 0.8465], ["O", 0.3745, 0.6499, 0.9592], ["O", 0.2017, 0.0176, 0.8997], ["O", 0.0275, 0.2704, 0.8242], ["Zr", 0.045, 0.1095, 0.8079], ["O", 0.9515, 0.7976, 0.9049], ["O", 0.0693, 0.9909, 0.7178], ["Zr", 0.137, 0.1708, 0.6909], ["Zr", 0.0576, 0.6611, 0.7428], ["Zr", 0.6779, 0.8883, 0.7573], ["O", 0.363, 0.8545, 0.9082], ["O", 0.2664, 0.278, 0.801], ["O", 0.6333, 0.2792, 0.8058], ["O", 0.4385, 0.1061, 0.7195], ["O", 0.9817, 0.01, 0.6667], ["O", 0.3114, 0.1276, 0.9619], ["Zr", 0.3122, 0.4054, 0.7589], ["Zr", 0.5059, 0.8125, 0.928], ["Zr", 0.8806, 0.8387, 0.6996], ["O", 0.655, 0.7714, 0.901], ["O", 0.6703, 0.8314, 0.6686], ["O", 0.9245, 0.2823, 0.9096], ["Zr", 0.4823, 0.3068, 0.6999], ["O", 0.9098, 0.0208, 0.9015], ["Zr", 0.3377, 0.8835, 0.7013], ["O", 0.9821, 0.0119, 0.9575], ["O", 0.8507, 0.1676, 0.9602], ["O", 0.7859, 0.5625, 0.7882], ["O", 0.6946, 0.2702, 0.8939], ["O", 0.8021, 0.1815, 0.6661], ["O", 0.855, 0.7063, 0.6685], ["Zr", 0.0578, 0.8889, 0.8641], ["O", 0.0368, 0.2683, 0.7098], ["O", 0.5031, 0.9847, 0.6681], ["O", 0.4534, 0.2006, 0.9116], ["Zr", 0.7652, 0.7024, 0.8205], ["O", 0.2117, 0.867, 0.6692], ["O", 0.6043, 0.5198, 0.8373], ["O", 0.2013, 0.8336, 0.8557], ["O", 0.175, 0.3465, 0.6645], ["O", 0.3378, 0.6433, 0.6685], ["Zr", 0.7082, 0.1654, 0.9318], ["O", 0.0993, 0.5083, 0.8558], ["Zr", 0.6374, 0.2066, 0.8491], ["O", 0.8206, 0.2891, 0.7723], ["O", 0.9815, 0.5205, 0.9613], ["O", 0.0448, 0.58, 0.7826], ["O", 0.828, 0.3825, 0.845], ["Zr", 0.4612, 0.3257, 0.8122], ["Zr", 0.3089, 0.2153, 0.88], ["O", 0.9205, 0.7076, 0.8423], ["O", 0.9794, 0.4699, 0.6666], ["O", 0.6438, 0.3331, 0.6689], ["O", 0.207, 0.2907, 0.9081], ["Zr", 0.8657, 0.4443, 0.8012], ["Zr", 0.4909, 0.6359, 0.6963], ["O", 0.3409, 0.3935, 0.8513], ["O", 0.2214, 0.8689, 0.7418], ["O", 0.9003, 0.9386, 0.8383], ["O", 0.7238, 0.1709, 0.7203], ["Zr", 0.4991, 0.5928, 0.8664], ["O", 0.3805, 0.6205, 0.9034], ["O", 0.1606, 0.0965, 0.8485], ["O", 0.6439, 0.7671, 0.8442], ["O", 0.5148, 0.8442, 0.7162], ["O", 0.6542, 0.9992, 0.9069], ["O", 0.195, 0.6765, 0.7109], ["O", 0.669, 0.8387, 0.9584], ["O", 0.2883, 0.2394, 0.7257], ["Zr", 0.3456, 0.4676, 0.9344], ["O", 0.6824, 0.7329, 0.7225], ["O", 0.8143, 0.997, 0.7221], ["O", 0.697, 0.7392, 0.7793], ["O", 0.9691, 0.4552, 0.724], ["O", 0.2806, 0.5243, 0.7866], ["Zr", 0.2303, 0.0498, 0.7515], ["O", 0.8146, 0.5153, 0.9103], ["Zr", 0.7526, 0.9471, 0.8675], ["Zr", 0.9911, 0.667, 0.9358], ["Zr", 0.3216, 0.0057, 0.9319], ["O", 0.3208, 0.1936, 0.6685], ["O", 0.5037, 0.5009, 0.6677], ["Zr", 0.6111, 0.3929, 0.9231], ["O", 0.3073, 0.5181, 0.7214], ["O", 0.5036, 0.4659, 0.9578], ["O", 0.6753, 0.0525, 0.8471], ["O", 0.508, 0.4585, 0.7774], ["O", 0.6622, 0.3049, 0.9578], ["O", 0.4573, 0.214, 0.8511], ["O", 0.0975, 0.987, 0.7841], ["Zr", 0.8053, 0.3469, 0.6948], ["Zr", 0.916, 0.1991, 0.7483], ["O", 0.514, 0.0009, 0.9559], ["Zr", 0.9264, 0.4359, 0.8852], ["Zr", 0.0213, 0.1879, 0.931], ["O", 0.5076, 0.4802, 0.7227], ["O", 0.1692, 0.343, 0.9607]]}, "definitions": "The barrier for holes is the channel's valence edge less the insulator's, and that for electrons is the insulator's conduction edge less the channel's. By our own rule, the glass's valence edge passes over one filled level for every 20 anions, which in oxides usually puts it 0.2 to 0.7 eV under the highest, and with nitrogen can put it further. Its conduction edge passes over up to as many empty levels that are spread over fewer than ten atoms.", "run_times": ["r²SCAN and HSE06 on the channel's crystal (4 atoms): 11 s on 16 vCPUs (Intel Xeon).", "melt, quench and vibrations of the glass with PET-MAD, 6 runs (99 atoms): 888 to 1,535 s each on 4 vCPUs (AMD EPYC, Intel Xeon).", "r²SCAN relaxation of the glass in the DFT code, 6 runs (99 atoms): 70 to 394 s each on 16 vCPUs (AMD EPYC, Intel Xeon).", "levels of the glass in the DFT code, once with HSE06 and twice with dielectric-dependent PBE0, 6 runs (99 atoms): 195 to 486 s each on 16 vCPUs (AMD EPYC, Intel Xeon).", "melt and quench of the insulator on the channel with PET-MAD, 10 runs (282 atoms): 648 to 3,246 s each on 16 vCPUs (AMD EPYC, Intel Xeon).", "r²SCAN relaxation of the stack in the DFT code, 10 runs (372 atoms): 278 to 646 s each on 16 vCPUs (AMD EPYC, Intel Xeon)."]}